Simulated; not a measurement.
{"formula": "CsPO2F2", "space_group": "Pnma", "property": "infrared spectrum", "method": {"name": "r²SCAN, from the harmonic vibrations at Γ and the Born charges", "program": "dft", "known_error": "In our tests of r²SCAN on 200 measured infrared and Raman lines of 41 crystals, half of the frequencies were within 1.6% and nine in ten within 7%, soft ones worst, but no intensity was compared with a measurement."}, "notes": ["By symmetry, the optical modes are 11Ag + 7B1g + 11B2g + 7B3g, seen in Raman spectra alone; 10B1u + 6B2u + 10B3u, seen in infrared spectra alone; and 7Au, seen in neither.", "Only a few kinds of bond are examined in naming a mode's motion, so it may also stretch others.", "The lines are at their harmonic, transverse frequencies. Stability away from Γ wasn't calculated. Intensities are areas, averaged over directions and for a mole of the formula as it's written. A relative one has the largest as 100, and is null where symmetry forbids the line. Brackets give the direction of the field that is absorbed. Only the main shares of the kinetic energy are given.", "The remaining notes are on the crystal's structure and ground state.", "The gap in r²SCAN is typically 20 to 30% too narrow, by our tests."], "structure": {"cell": {"a": 8.315, "b": 6.882, "c": 8.019}, "sites": [["Cs", "4c", 0.1328, 0.25, 0.1432], ["P", "4c", 0.1197, 0.25, 0.6814], ["O", "8d", 0.1188, 0.0619, 0.7699], ["F", "4c", 0.2643, 0.25, 0.5535], ["F", "4c", 0.4811, 0.25, 0.9528]], "relaxed_in": "r²SCAN", "starting_structure": "a measured one from the Crystallography Open Database"}, "values": {"infrared_active_lines": 26, "strongest_line_cm-1": 1310, "its_intensity_km_per_mol": 647, "total_intensity_km_per_mol": 1852, "highest_polar_longitudinal_frequency_cm-1": 1360, "lines": [{"frequency_cm-1": 36, "symmetry": "B1u (∥ c)", "relative_intensity": 0, "raman_active": false, "kinetic_energy": "F 89%", "motion": "turns PO₂F₂ groups"}, {"frequency_cm-1": 37, "symmetry": "Ag", "relative_intensity": null, "raman_active": true, "kinetic_energy": "Cs 60%, F 19%"}, {"frequency_cm-1": 38, "symmetry": "B2g", "relative_intensity": null, "raman_active": true, "kinetic_energy": "F 85%", "motion": "turns PO₂F₂ groups"}, {"frequency_cm-1": 38, "symmetry": "B3g", "relative_intensity": null, "raman_active": true, "kinetic_energy": "F 66%, O 22%"}, {"frequency_cm-1": 39, "symmetry": "B1g", "relative_intensity": null, "raman_active": true, "kinetic_energy": "Cs 48%, F 25%"}, {"frequency_cm-1": 41, "symmetry": "B3u (∥ a)", "relative_intensity": 0, "raman_active": false, "kinetic_energy": "Cs 57%, F 19%"}, {"frequency_cm-1": 41, "symmetry": "Ag", "relative_intensity": null, "raman_active": true, "kinetic_energy": "Cs 52%, F 23%"}, {"frequency_cm-1": 43, "symmetry": "Au", "relative_intensity": null, "raman_active": false, "kinetic_energy": "Cs 71%, F 16%"}, {"frequency_cm-1": 47, "symmetry": "B2g", "relative_intensity": null, "raman_active": true, "kinetic_energy": "Cs 69%, F 15%"}, {"frequency_cm-1": 48, "symmetry": "B3g", "relative_intensity": null, "raman_active": true, "kinetic_energy": "Cs 73%"}, {"frequency_cm-1": 53, "symmetry": "Ag", "relative_intensity": null, "raman_active": true, "kinetic_energy": "F 54%, Cs 42%"}, {"frequency_cm-1": 56, "symmetry": "B1g", "relative_intensity": null, "raman_active": true, "kinetic_energy": "F 40%, O 34%, Cs 25%", "motion": "turns PO₂F₂ groups"}, {"frequency_cm-1": 57, "symmetry": "B3u (∥ a)", "relative_intensity": 0, "raman_active": false, "kinetic_energy": "F 73%, Cs 23%", "motion": "turns PO₂F₂ groups"}, {"frequency_cm-1": 63, "symmetry": "Au", "relative_intensity": null, "raman_active": false, "kinetic_energy": "F 65%, O 19%", "motion": "shifts PO₂F₂ groups"}, {"frequency_cm-1": 64, "symmetry": "B2u (∥ b)", "relative_intensity": 0, "raman_active": false, "kinetic_energy": "F 50%, Cs 23%, O 21%"}, {"frequency_cm-1": 69, "symmetry": "B1u (∥ c)", "relative_intensity": 0, "raman_active": false, "kinetic_energy": "Cs 92%"}, {"frequency_cm-1": 71, "symmetry": "B2g", "relative_intensity": null, "raman_active": true, "kinetic_energy": "Cs 98%"}, {"frequency_cm-1": 78, "symmetry": "B1u (∥ c)", "relative_intensity": 4, "raman_active": false, "kinetic_energy": "Cs 35%, O 24%, F 23%", "motion": "shifts PO₂F₂ groups"}, {"frequency_cm-1": 78, "symmetry": "B3u (∥ a)", "relative_intensity": 0, "raman_active": false, "kinetic_energy": "Cs 39%, F 23%, O 22%", "motion": "shifts PO₂F₂ groups"}, {"frequency_cm-1": 79, "symmetry": "Ag", "relative_intensity": null, "raman_active": true, "kinetic_energy": "Cs 31%, F 28%, O 23%", "motion": "shifts PO₂F₂ groups"}, {"frequency_cm-1": 82, "symmetry": "Au", "relative_intensity": null, "raman_active": false, "kinetic_energy": "F 41%, O 30%, Cs 28%", "motion": "turns PO₂F₂ groups"}, {"frequency_cm-1": 84, "symmetry": "B1g", "relative_intensity": null, "raman_active": true, "kinetic_energy": "F 54%, O 35%", "motion": "turns PO₂F₂ groups"}, {"frequency_cm-1": 84, "symmetry": "B2g", "relative_intensity": null, "raman_active": true, "kinetic_energy": "O 27%, Cs 26%, F 25%", "motion": "shifts PO₂F₂ groups"}, {"frequency_cm-1": 85, "symmetry": "B2u (∥ b)", "relative_intensity": 0, "raman_active": false, "kinetic_energy": "F 54%, O 45%", "motion": "turns PO₂F₂ groups"}, {"frequency_cm-1": 86, "symmetry": "B3g", "relative_intensity": null, "raman_active": true, "kinetic_energy": "F 40%, O 33%, Cs 24%", "motion": "turns PO₂F₂ groups"}, {"frequency_cm-1": 96, "symmetry": "Ag", "relative_intensity": null, "raman_active": true, "kinetic_energy": "O 40%, F 31%, Cs 15%"}, {"frequency_cm-1": 98, "symmetry": "B3u (∥ a)", "relative_intensity": 4, "raman_active": false, "kinetic_energy": "O 36%, Cs 25%, F 24%"}, {"frequency_cm-1": 101, "symmetry": "B2g", "relative_intensity": null, "raman_active": true, "kinetic_energy": "O 43%, P 29%, F 27%", "motion": "shifts PO₂F₂ groups"}, {"frequency_cm-1": 101, "symmetry": "B1u (∥ c)", "relative_intensity": 1, "raman_active": false, "kinetic_energy": "O 43%, P 25%, F 21%", "motion": "shifts PO₂F₂ groups"}, {"frequency_cm-1": 102, "symmetry": "Au", "relative_intensity": null, "raman_active": false, "kinetic_energy": "O 84%, P 15%", "motion": "turns PO₂F₂ groups"}, {"frequency_cm-1": 103, "symmetry": "B3g", "relative_intensity": null, "raman_active": true, "kinetic_energy": "O 79%, P 17%", "motion": "turns PO₂F₂ groups"}, {"frequency_cm-1": 110, "symmetry": "B2u (∥ b)", "relative_intensity": 6, "raman_active": false, "kinetic_energy": "O 69%, Cs 19%", "motion": "turns PO₂F₂ groups"}, {"frequency_cm-1": 112, "symmetry": "B1g", "relative_intensity": null, "raman_active": true, "kinetic_energy": "O 69%, Cs 18%"}, {"frequency_cm-1": 339, "symmetry": "B2u (∥ b)", "relative_intensity": 0, "raman_active": false, "kinetic_energy": "O 54%, F 46%", "motion": "bends PO₂F₂ groups"}, {"frequency_cm-1": 342, "symmetry": "B1g", "relative_intensity": null, "raman_active": true, "kinetic_energy": "O 54%, F 46%", "motion": "bends PO₂F₂ groups"}, {"frequency_cm-1": 344, "symmetry": "Ag", "relative_intensity": null, "raman_active": true, "kinetic_energy": "F 65%, O 34%", "motion": "bends PO₂F₂ groups"}, {"frequency_cm-1": 346, "symmetry": "Au", "relative_intensity": null, "raman_active": false, "kinetic_energy": "O 56%, F 44%", "motion": "bends PO₂F₂ groups"}, {"frequency_cm-1": 347, "symmetry": "B3g", "relative_intensity": null, "raman_active": true, "kinetic_energy": "O 55%, F 45%", "motion": "bends PO₂F₂ groups"}, {"frequency_cm-1": 347, "symmetry": "B1u (∥ c)", "relative_intensity": 0, "raman_active": false, "kinetic_energy": "F 66%, O 32%", "motion": "bends PO₂F₂ groups"}, {"frequency_cm-1": 348, "symmetry": "B2g", "relative_intensity": null, "raman_active": true, "kinetic_energy": "F 67%, O 31%", "motion": "bends PO₂F₂ groups"}, {"frequency_cm-1": 349, "symmetry": "B3u (∥ a)", "relative_intensity": 0, "raman_active": false, "kinetic_energy": "F 66%, O 34%", "motion": "bends PO₂F₂ groups"}, {"frequency_cm-1": 478, "symmetry": "B3u (∥ a)", "relative_intensity": 13, "raman_active": false, "kinetic_energy": "O 47%, F 32%, P 22%", "motion": "bends PO₂F₂ groups"}, {"frequency_cm-1": 479, "symmetry": "Ag", "relative_intensity": null, "raman_active": true, "kinetic_energy": "O 47%, F 32%, P 21%", "motion": "bends PO₂F₂ groups"}, {"frequency_cm-1": 481, "symmetry": "Au", "relative_intensity": null, "raman_active": false, "kinetic_energy": "O 44%, F 33%, P 23%", "motion": "bends PO₂F₂ groups"}, {"frequency_cm-1": 484, "symmetry": "B2u (∥ b)", "relative_intensity": 8, "raman_active": false, "kinetic_energy": "O 44%, F 33%, P 23%", "motion": "bends PO₂F₂ groups"}, {"frequency_cm-1": 485, "symmetry": "B3g", "relative_intensity": null, "raman_active": true, "kinetic_energy": "O 44%, F 33%, P 23%", "motion": "bends PO₂F₂ groups"}, {"frequency_cm-1": 490, "symmetry": "B1g", "relative_intensity": null, "raman_active": true, "kinetic_energy": "O 44%, F 33%, P 22%", "motion": "bends PO₂F₂ groups"}, {"frequency_cm-1": 496, "symmetry": "B1u (∥ c)", "relative_intensity": 8, "raman_active": false, "kinetic_energy": "O 48%, F 33%, P 19%", "motion": "bends PO₂F₂ groups"}, {"frequency_cm-1": 498, "symmetry": "B2g", "relative_intensity": null, "raman_active": true, "kinetic_energy": "O 47%, F 37%, P 16%", "motion": "bends PO₂F₂ groups"}, {"frequency_cm-1": 499, "symmetry": "Ag", "relative_intensity": null, "raman_active": true, "kinetic_energy": "O 48%, F 32%, P 20%", "motion": "bends PO₂F₂ groups"}, {"frequency_cm-1": 499, "symmetry": "B1u (∥ c)", "relative_intensity": 4, "raman_active": false, "kinetic_energy": "O 48%, F 35%, P 17%", "motion": "bends PO₂F₂ groups"}, {"frequency_cm-1": 500, "symmetry": "B3u (∥ a)", "relative_intensity": 0, "raman_active": false, "kinetic_energy": "O 49%, F 31%, P 20%", "motion": "bends PO₂F₂ groups"}, {"frequency_cm-1": 505, "symmetry": "B2g", "relative_intensity": null, "raman_active": true, "kinetic_energy": "O 52%, F 32%, P 17%", "motion": "bends PO₂F₂ groups"}, {"frequency_cm-1": 789, "symmetry": "Ag", "relative_intensity": null, "raman_active": true, "kinetic_energy": "F 62%, P 27%", "motion": "stretches P–F"}, {"frequency_cm-1": 798, "symmetry": "B3u (∥ a)", "relative_intensity": 11, "raman_active": false, "kinetic_energy": "F 61%, P 27%", "motion": "stretches P–F"}, {"frequency_cm-1": 800, "symmetry": "B1u (∥ c)", "relative_intensity": 29, "raman_active": false, "kinetic_energy": "F 62%, P 24%", "motion": "stretches P–F symmetrically"}, {"frequency_cm-1": 806, "symmetry": "B3u (∥ a)", "relative_intensity": 46, "raman_active": false, "kinetic_energy": "F 55%, P 42%", "motion": "stretches P–F antisymmetrically"}, {"frequency_cm-1": 808, "symmetry": "B2g", "relative_intensity": null, "raman_active": true, "kinetic_energy": "F 61%, P 22%, O 18%", "motion": "stretches P–F symmetrically"}, {"frequency_cm-1": 809, "symmetry": "Ag", "relative_intensity": null, "raman_active": true, "kinetic_energy": "F 54%, P 43%", "motion": "stretches P–F antisymmetrically"}, {"frequency_cm-1": 830, "symmetry": "B1u (∥ c)", "relative_intensity": 1, "raman_active": false, "kinetic_energy": "P 49%, F 49%", "motion": "stretches P–F antisymmetrically"}, {"frequency_cm-1": 831, "symmetry": "B2g", "relative_intensity": null, "raman_active": true, "kinetic_energy": "P 51%, F 48%", "motion": "stretches P–F antisymmetrically"}, {"frequency_cm-1": 1135, "symmetry": "Ag", "relative_intensity": null, "raman_active": true, "kinetic_energy": "O 73%, P 26%", "motion": "stretches P–O symmetrically"}, {"frequency_cm-1": 1139, "symmetry": "B1u (∥ c)", "relative_intensity": 48, "raman_active": false, "kinetic_energy": "O 72%, P 27%", "motion": "stretches P–O symmetrically"}, {"frequency_cm-1": 1145, "symmetry": "B3u (∥ a)", "relative_intensity": 0, "raman_active": false, "kinetic_energy": "O 72%, P 27%", "motion": "stretches P–O symmetrically"}, {"frequency_cm-1": 1152, "symmetry": "B2g", "relative_intensity": null, "raman_active": true, "kinetic_energy": "O 70%, P 29%", "motion": "stretches P–O symmetrically"}, {"frequency_cm-1": 1309, "symmetry": "Au", "relative_intensity": null, "raman_active": false, "kinetic_energy": "O 53%, P 47%", "motion": "stretches P–O antisymmetrically"}, {"frequency_cm-1": 1309, "symmetry": "B3g", "relative_intensity": null, "raman_active": true, "kinetic_energy": "O 53%, P 47%", "motion": "stretches P–O antisymmetrically"}, {"frequency_cm-1": 1310, "symmetry": "B2u (∥ b)", "relative_intensity": 100, "raman_active": false, "kinetic_energy": "O 53%, P 47%", "motion": "stretches P–O antisymmetrically"}, {"frequency_cm-1": 1317, "symmetry": "B1g", "relative_intensity": null, "raman_active": true, "kinetic_energy": "O 53%, P 47%", "motion": "stretches P–O antisymmetrically"}]}, "ground_state": {"method": "r²SCAN", "program": "dft", "energy_above_hull_meV_per_atom": 0, "magnetic_order": "none"}, "notes_on_the_results": {"notes": ["The Born charges, as means over directions and each element's atoms, are 1.32 for Cs, 3.00 for P, −1.28 for O and −0.88 for F. A line's dipole needn't follow from the mean Born charges, since their principal values run from −1.80 to −0.94 for O and from −1.57 to −0.50 for F."]}, "run_times": {"this_property": ["r²SCAN DFPT Γ-point phonons, permittivity and Born charges with their ground state (24 atoms, 24 k-points, further k-points of its own for the field's response): 31 s on 16 vCPUs (AMD EPYC)."]}}